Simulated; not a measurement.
{"formula": "C5H6N4O", "space_group": "P2_1/c", "property": "electric field gradients and quadrupole couplings", "method": {"name": "r²SCAN+rVV10", "program": "dft", "known_error": "In our tests on 74 crystals, 83 quadrupole couplings of various elements lay typically 10% from the measured ones, and within 25% four times in five, though small ones can be far off."}, "notes": ["The gradients are for atoms at rest. Vzz is the tensor's principal value of largest size. A coupling is the size of eQVzz/h, for the isotope's tabulated quadrupole moment Q (Stone, IAEA, INDC(NDS)-0833, 2021). A site's number counts its element's sites in the structure's order.", "Our tests had no ²H, and no ¹⁴N in a molecule. Where water or a CH₃, NH₃ or NH₄ group turns, a measured coupling is an average, and can be far smaller.", "The remaining notes are on the crystal's structure and ground state.", "In a crystal of molecules, the gap in r²SCAN+rVV10 was typically 35 to 45% narrower than by G₀W₀ in our tests."], "caution": "Some of these results are doubtful; see the notes after them.", "values": {"sites": {"C1": {"Vzz_1e21_V_per_m2": 3.98, "asymmetry": 0.52}, "C2": {"Vzz_1e21_V_per_m2": 3.0, "asymmetry": 0.07}, "C3": {"Vzz_1e21_V_per_m2": 3.96, "asymmetry": 0.6}, "C4": {"Vzz_1e21_V_per_m2": 2.53, "asymmetry": 0.51}, "C5": {"Vzz_1e21_V_per_m2": -1.71, "asymmetry": 1.0}, "H1": {"Vzz_1e21_V_per_m2": 2.71, "asymmetry": 0.04, "isotope": "2H", "quadrupole_coupling_size_MHz": 0.187, "highest_NQR_line_MHz": 0.142}, "H2": {"Vzz_1e21_V_per_m2": 2.88, "asymmetry": 0.05, "isotope": "2H", "quadrupole_coupling_size_MHz": 0.199, "highest_NQR_line_MHz": 0.152}, "H3": {"Vzz_1e21_V_per_m2": 2.66, "asymmetry": 0.05, "isotope": "2H", "quadrupole_coupling_size_MHz": 0.184, "highest_NQR_line_MHz": 0.14}, "H4": {"Vzz_1e21_V_per_m2": 3.38, "asymmetry": 0.14, "isotope": "2H", "quadrupole_coupling_size_MHz": 0.234, "highest_NQR_line_MHz": 0.183}, "H5": {"Vzz_1e21_V_per_m2": 3.53, "asymmetry": 0.13, "isotope": "2H", "quadrupole_coupling_size_MHz": 0.244, "highest_NQR_line_MHz": 0.191}, "H6": {"Vzz_1e21_V_per_m2": 2.52, "asymmetry": 0.23, "isotope": "2H", "quadrupole_coupling_size_MHz": 0.174, "highest_NQR_line_MHz": 0.14}, "O": {"Vzz_1e21_V_per_m2": 19.8, "asymmetry": 0.61, "isotope": "17O", "quadrupole_coupling_size_MHz": 12.3, "highest_NQR_line_MHz": 3.46}, "N1": {"Vzz_1e21_V_per_m2": -9.57, "asymmetry": 0.26, "Vzz_axis": "at 57° to its shortest bond (to C)", "isotope": "14N", "quadrupole_coupling_size_MHz": 4.73, "highest_NQR_line_MHz": 3.86}, "N2": {"Vzz_1e21_V_per_m2": -7.14, "asymmetry": 0.38, "Vzz_axis": "at 75° to the line to its nearest atom, an H", "isotope": "14N", "quadrupole_coupling_size_MHz": 3.53, "highest_NQR_line_MHz": 2.98}, "N3": {"Vzz_1e21_V_per_m2": -8.31, "asymmetry": 0.18, "Vzz_axis": "at 57° to its shortest bond (to C)", "isotope": "14N", "quadrupole_coupling_size_MHz": 4.11, "highest_NQR_line_MHz": 3.26}, "N4": {"Vzz_1e21_V_per_m2": 10.3, "asymmetry": 0.73, "Vzz_axis": "at 57° to its shortest bond (to C)", "isotope": "14N", "quadrupole_coupling_size_MHz": 5.1, "highest_NQR_line_MHz": 4.76}}}, "structure": {"cell": {"a": 7.184, "b": 7.926, "c": 10.031, "beta": 100.6}, "sites": [["C", "4e", 0.0855, 0.1416, 0.3439], ["C", "4e", 0.1259, 0.2245, 0.9332], ["C", "4e", 0.2426, 0.2412, 0.5564], ["C", "4e", 0.2595, 0.5351, 0.9964], ["C", "4e", 0.3298, 0.7083, 0.0284], ["H", "4e", -0.0023, 0.1593, 0.2446], ["H", "4e", 0.0719, 0.0991, 0.9071], ["H", "4e", 0.2879, 0.1603, 0.1305], ["H", "4e", 0.293, 0.7236, 0.331], ["H", "4e", 0.3779, 0.5705, 0.4422], ["H", "4e", 0.4592, 0.0776, 0.7437], ["O", "4e", 0.4656, 0.5892, 0.6621], ["N", "4e", 0.1512, 0.5139, 0.8743], ["N", "4e", 0.2995, 0.6771, 0.4261], ["N", "4e", 0.3099, 0.0867, 0.5886], ["N", "4e", 0.4097, 0.7415, 0.1524]], "relaxed_in": "r²SCAN+rVV10", "starting_structure": "a measured one from the Crystallography Open Database"}, "ground_state": {"method": "r²SCAN+rVV10", "program": "dft", "energy_above_hull_meV_per_atom": 282, "magnetic_order": "none"}, "notes_on_the_results": {"notes": ["By Löwdin's projections, N1's p orbital along the axis of Vzz holds 1.62 electrons, and the two across it 1.15 each on average; N3's p orbital along the axis of Vzz holds 1.56 electrons, and the two across it 1.17 each on average; N4's p orbital along the axis of Vzz holds 0.89 electrons, and the two across it 1.40 each on average. These counts move charge from anions to cations, so they compare only between sites with like neighbours, and to about 0.03 electron. In our tests such counts followed large changes of a gradient, but not always those of about 10%.", "Where the asymmetry is near 1, Vzz's sign and axis say little.", "The remaining notes are on the crystal's structure and ground state.", "Its volume ends 5% smaller than in the measured structure from which it began. The calculation leaves out thermal and zero-point expansion.", "Learned potentials relaxed some other structures of this formula and put them higher, and DFT didn't calculate them, so one may still be lower."]}, "run_times": {"this_property": ["r²SCAN+rVV10 single point with electric field gradients (64 atoms, 72 k-points): 22 s on 16 vCPUs (Intel Xeon).", "r²SCAN+rVV10 single point (64 atoms, 72 k-points): 37 s on 16 vCPUs (Intel Xeon).", "Together these used 16 vCPU-minutes."]}}